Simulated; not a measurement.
{"subject": "Diffusion of one Ti adatom on Si(100)-(2×1), with one Cl on each dimer atom", "series": ["Adatoms on Si(100)-(2×1), with one Cl on each dimer atom, in which the adatom changes"], "substrate": "The cell has Cl₈H₁₆Si₅₆ and one adatom, in 10.87 × 10.87 Å at 90°, and is 26.4 Å high. The slab was cut from the bulk crystal, with 7 atomic layers and an H-capped back. The lowest 2 layers and their H are held. Its lattice constants are r²SCAN+rVV10's. The clean slab was relaxed in each semilocal method, also from one random shake, which found nothing lower by over 0.02 eV.", "method": {"r²SCAN+rVV10": "Plane-wave PAW in the DFT code, with a cutoff of 510 eV (the middle of a smooth one), 2 × 2 k-points shifted off Γ, Gaussian smearing of 0.01 eV extrapolated to zero, and a dipole correction. Spin is collinear, with a free moment. Each site and saddle is converged to 0.03 eV/Å on DFT's own forces, and each saddle's DFT curvature along its path is negative or nearly zero, unless a doubt says otherwise. Forces had an SCF tolerance of 1e-6 eV an atom, which is looser than the default. Each energy had the default, and the program's search for lower electronic states.", "rev-vdW-DF2": "Converged in the same way in the same cell, with a cutoff of 510 eV. r²SCAN+rVV10's points didn't give its barriers, so it had a search of its own, from those paths.", "PBEsol": "Converged in the same way in the same cell, with a cutoff of 510 eV. Its points began at r²SCAN+rVV10's, and it had no search of its own for other sites or paths.", "HSE06+D3(BJ)": "Single points on r²SCAN+rVV10's structures, at 510 eV, with the search for lower electronic states. D3 has its published weights, under which its coefficients can jump along a path, so the barriers are HSE06's without it. Only each route's highest saddle was repeated.", "search": "The learned potential PET-MAD-S v1.6.0 and then PET-OMat-S v1.0.0, corrected to this case's 53 r²SCAN+rVV10 points, proposed the structures. From 14 unlike places it found 7 sites and traced 5 paths between sites. Exchange with the surface's atoms isn't covered. Every energy here is DFT's, but which sites a saddle joins, and the stability of each point in other directions, rest on that corrected potential. Two uncorrected potentials also relaxed starts on and between the surface's caps. DFT tried 3 proposals of theirs, which gave no site under the lowest until then. Its last rounds also let routes stop at minima beneath the surface that lie above the lowest site, and those then count among its sites.", "left_out": "The energies have no zero-point or thermal part, and no spin–orbit coupling. The cell is neutral, and the surface has no defects but those named."}, "known_errors": ["Against 87 measured barriers on flat faces, mostly of metals, r²SCAN+rVV10's median error is 26% (0.08 eV), more often too high than too low, which misses our mark of 20%. Between cases that share an adatom or a substrate and differ by over 0.1 eV, it has the right order in 169 of 186 pairs, with a mean error of 47% of the mean difference. The measurements have errors too, and those of different laboratories sometimes differ severalfold. Only 9 of them aren't on metals (Ge(001), Si(001), TiO2(110), graphene), and there the median error is 31% (0.09 eV), or 26% in PBEsol.", "Against 26 measured adsorption energies of metal atoms, nearly all on metals, r²SCAN+rVV10's median error is 26% (0.53 eV; always guessing the measured median gives 15%), and it binds too strongly in 21. That misses our mark of 10%.", "A harder search from other starts, begun on another potential, was made for 19 random cases of this sort (4 slower ones, on the less symmetric faces above all, had not ended, and may do worse). It changed 1 of 18 barriers by over 0.03 eV (+0.12 eV), and 3 more had a value in only one of the searches. Rearranged structures are only met by chance, and it met one over 0.1 eV below the usual search's lowest in 4 of those cases. In one its lowest site was 0.1 eV (3%) lower.", "Thicker or wider slabs of this sort weren't tried with an adatom."], "meanings": "An adsorption energy is from the clean slab and the free atom, and is negative where the atom binds. A barrier for hopping is the highest saddle on the lowest route that was found from the adatom's lowest site to a copy of it, less that site's energy. A structure counts as rearranged, and not as a site, if an atom of the slab has left its place, or if the adatom lies over 2 Å below where it would touch the slab from above (by covalent radii). The capping Cl isn't counted in that height, so a site may lie between the caps or under them. At a site no such Cl has come off the slab.", "doubts": ["Some of these results are doubtful; see the notes after them."], "energies_eV": {"adsorption energy": {"r²SCAN+rVV10": -3.421, "rev-vdW-DF2": -3.63, "PBEsol": -4.362, "HSE06+D3(BJ)": -3.352}, "adsorption energy in the rearranged structure": {"r²SCAN+rVV10": -5.014}}, "not_found": ["rev-vdW-DF2 has no barrier for hopping in the easiest direction, as it didn't converge on a saddle at the top of the path.", "The barrier for hopping in the easiest direction isn't given in r²SCAN+rVV10, PBEsol and HSE06, as r²SCAN+rVV10's lowest route runs beneath the surface, and none on the surface was kept to compare it with. That route's top lies 2.60, 2.42 and 2.74 eV above the site."], "agreement_between_methods": ["The adsorption energy spans 1.010 eV among these 4 methods, or 27% of their mean size.", "They agree on the sign of each energy that more than one of them gives."], "sites_and_saddles_in_r²SCAN+rVV10": {"lowest site": {"nearest_neighbours_A": "4 Cl at 2.58, 4 Si at 2.86", "height_over_the_clean_slab's_outermost_atom_A": -0.29, "most_displaced_atom_of_the_slab": "Cl, by 0.15 Å", "adatom's_Hirshfeld_moment_muB": 2.0, "cell's_moment_muB": 3.0, "atoms_around_the_adatom_A": "Ti 0.00 0.00 0.00; Cl 0.02 2.56 0.31; Cl -0.02 -2.56 0.31; Cl 2.56 0.02 0.31; Cl -2.56 -0.02 0.31; Si 2.18 0.51 -1.78; Si 0.50 2.18 -1.78; Si -0.51 -2.18 -1.78; Si -2.18 -0.51 -1.78; Si 1.30 -1.31 -2.92; Si -1.31 1.30 -2.92"}, "saddle of the hop, whose barrier isn't given": {"energy_over_the_lowest_site_eV": 2.599, "place": "beneath the surface", "nearest_neighbours_A": "1 Si at 2.33, 1 Si at 2.36, 1 Si at 2.38, 1 Si at 2.55, 1 Si at 2.58", "height_over_the_clean_slab's_outermost_atom_A": -2.34, "most_displaced_atom_of_the_slab": "Cl, by 1.62 Å, with its neighbours 1 Si at 2.03 Å", "adatom's_Hirshfeld_moment_muB": 1.28, "cell's_moment_muB": 2.0, "highest_filled_and_lowest_empty_level_at_the_sampled_k_points_from_the_vacuum_eV": {"r²SCAN+rVV10": [-4.86, -4.58], "HSE06+D3(BJ)": [-5.27, -4.46]}, "adatom's_rough_share_of_the_motion_along_the_path": 0.86, "atoms_around_the_adatom_A": "Ti 0.00 0.00 0.00; Si 0.31 -1.93 1.26; Si -2.11 0.75 0.76; Si 2.19 -0.41 -0.83; Si -0.74 2.30 -0.82; Si 0.68 0.98 -2.29; Si -0.73 -3.01 -0.64; Si 2.90 1.47 0.38; Si -1.99 -1.61 -2.12; Si 1.11 3.17 0.38; Si -3.47 -0.35 -0.78; Si -0.69 -0.35 -3.61; Cl -3.02 1.90 2.17"}, "other site 1": {"energy_over_the_lowest_site_eV": 0.024, "nearest_neighbours_A": "2 Cl at 2.60, 2 Cl at 2.62, 1 Si at 3.06, 1 Si at 3.08", "height_over_the_clean_slab's_outermost_atom_A": -0.82, "most_displaced_atom_of_the_slab": "Cl, by 0.28 Å", "adatom's_Bader_charge_e": 1.22, "adatom's_Hirshfeld_moment_muB": 2.12, "cell's_moment_muB": 3.0, "atoms_around_the_adatom_A": "Ti 0.00 0.00 0.00; Cl -2.49 -0.08 0.72; Cl 0.07 2.49 0.72; Cl -0.03 -2.53 0.70; Cl 2.53 0.03 0.70; Si -1.34 1.35 -2.39; Si 1.40 -1.40 -2.35; Si -3.18 0.46 -1.25; Si -0.46 3.18 -1.25; Si 0.54 -3.26 -1.25; Si 3.26 -0.54 -1.25; Si 0.04 -0.04 -3.69"}, "other site 2, beneath the surface": {"energy_over_the_lowest_site_eV": 0.567, "place": "beneath the surface", "nearest_neighbours_A": "2 Si at 2.28, 1 Si at 2.42, 1 Si at 2.43, 1 Si at 2.59, 4 Si at 2.74", "height_over_the_clean_slab's_outermost_atom_A": -3.31, "most_displaced_atom_of_the_slab": "Cl, by 0.67 Å", "adatom's_Bader_charge_e": 1.02, "adatom's_Hirshfeld_moment_muB": 0.0, "highest_filled_and_lowest_empty_level_at_the_sampled_k_points_from_the_vacuum_eV": {"r²SCAN+rVV10": [-5.25, -4.66]}, "atoms_around_the_adatom_A": "Ti 0.00 0.00 0.00; Si 1.15 -1.15 1.60; Si -1.15 1.15 1.60; Si 1.46 1.46 -1.27; Si -1.46 -1.46 -1.27; Si 0.00 0.00 -2.59; Si 2.73 0.03 0.19; Si -2.73 -0.03 0.19; Si 0.02 2.73 0.19; Si -0.03 -2.73 0.19"}, "rearranged structure": {"energy_over_the_lowest_site_eV": -1.593, "nearest_neighbours_A": "1 Cl at 2.15, 1 Cl at 2.17, 2 Si at 2.51", "height_over_the_clean_slab's_outermost_atom_A": -0.33, "most_displaced_atom_of_the_slab": "Cl, by 2.84 Å, with its neighbours 1 Ti at 2.17 Å", "adatom's_Bader_charge_e": 1.65, "adatom's_Hirshfeld_moment_muB": 0.0, "highest_filled_and_lowest_empty_level_at_the_sampled_k_points_from_the_vacuum_eV": {"r²SCAN+rVV10": [-6.17, -4.86]}, "atoms_around_the_adatom_A": "Ti 0.00 0.00 0.00; Cl -1.48 1.48 0.49; Cl 0.92 -0.93 1.73; Si -1.01 -1.71 -1.53; Si 1.71 1.01 -1.53; Si -0.05 0.05 -2.87; Si 0.71 -3.41 -1.65; Si 3.41 -0.71 -1.65"}}, "in_the_other_searches": {"rev-vdW-DF2": {"lowest site": {"nearest_neighbours_A": "4 Cl at 2.55, 4 Si at 2.90", "size_of_the_adatom's_moment_muB": 1.9}}}, "clean_surface": {"band_edges_on_a_Γ_centred_2x2_mesh_from_the_vacuum_eV": {"r²SCAN+rVV10": [-6.15, -4.9], "HSE06+D3(BJ)": [-6.49, -4.8]}, "the_same_at_the_k_points_of_the_adatom's_runs,_which_can_miss_the_edges": {"r²SCAN+rVV10": [-6.22, -4.71], "HSE06+D3(BJ)": [-6.55, -4.6]}}, "free_atom": {"moment_muB": {"r²SCAN+rVV10": 4.0, "rev-vdW-DF2": 3.5, "PBEsol": 4.0, "HSE06+D3(BJ)": 2.0}, "note": "Each is that method's lowest state, while the real atom has 2 unpaired electrons (by ASE's table)."}, "notes_on_the_results": {"doubts": ["The search met a structure in which the atom has gone beneath the surface, or displaced or reacted with its atoms, and which is 1.59 eV lower in r²SCAN+rVV10 and 1.82 eV lower in rev-vdW-DF2. So any barriers are those of a metastable adatom, and the barrier to that structure, which wasn't calculated, may be lower.", "In r²SCAN+rVV10 and rev-vdW-DF2 a path between sites that is lower than the hop leads down into a rearranged structure, on the corrected potential. It wasn't counted as a hop, so the atom may well sink or react before it hops, and no rates are given.", "The saddle of the hop lies beneath the surface.", "At the saddle of the hop an atom far from the adatom has moved by 0.5 Å, so its energy probably depends on the cell's size.", "In r²SCAN+rVV10 the lowest site and other site 1 have partly filled or nearly touching levels, so the energy and moment there may depend on the cell and the k-mesh, and no polaron was sought.", "In HSE06+D3(BJ) the lowest site has partly filled or nearly touching levels, so the energy and moment there may depend on the cell and the k-mesh, and no polaron was sought."]}, "run_times": ["r²SCAN+rVV10 relaxation of a clean slab (80 atoms): 61 s on 16 vCPUs (AMD EPYC).", "search for sites and paths on the learned potential PET-MAD-S v1.6.0 (81 atoms): 333 s on 8 vCPUs (Intel Xeon).", "r²SCAN+rVV10 single points that steer the search in the DFT code, 10 runs (81 atoms): 55 to 323 s each on 16 vCPUs (AMD EPYC, Intel Xeon, Intel Xeon 6975P-C).", "search for sites and paths on the learned potential PET-OMat-S v1.0.0, corrected to the DFT points so far, 11 runs (81 atoms): 267 to 1,802 s each on 8 vCPUs (AMD EPYC).", "r²SCAN+rVV10 points that settle a minimum, and its search for lower states, in the DFT code, 5 runs (81 atoms): 241 to 1,198 s each on 16 vCPUs (Intel Xeon, Intel Xeon 6975P-C).", "r²SCAN+rVV10 points that settle a saddle, and its search for lower states, in the DFT code, 4 runs (81 atoms): 273 to 1,133 s each on 16 vCPUs (AMD EPYC, Intel Xeon).", "search for sites between the caps, on the learned potential PET-MAD-S v1.6.0 (81 atoms): 159 s on 16 vCPUs (Intel Xeon).", "search for sites between the caps, on the learned potential PET-OMat-S v1.0.0 (81 atoms): 57 s on 16 vCPUs (AMD EPYC).", "r²SCAN+rVV10 single point of a clean slab, with the search for lower states, in the DFT code (80 atoms): 48 s on 16 vCPUs (AMD EPYC).", "r²SCAN+rVV10 states of a free atom in the DFT code (1 atoms): 75 s on 8 vCPUs (AMD EPYC).", "r²SCAN+rVV10 single point of a clean slab, for its band edges, in the DFT code (80 atoms): 9 s on one H200.", "r²SCAN+rVV10 single points for the adatom's vibrations in the DFT code, 2 runs (81 atoms): 391 to 568 s each on 16 vCPUs (Intel Xeon).", "rev-vdW-DF2 relaxation of a clean slab, 2 runs (80 atoms): 29 to 65 s each on 16 vCPUs (AMD EPYC).", "rev-vdW-DF2 single point of a clean slab, with the search for lower states, in the DFT code (80 atoms): 61 s on 16 vCPUs (AMD EPYC).", "rev-vdW-DF2 states of a free atom in the DFT code (1 atoms): 124 s on 8 vCPUs (AMD EPYC).", "rev-vdW-DF2 points that settle a minimum, and its search for lower states, in the DFT code, 5 runs (81 atoms): 115 to 453 s each on 16 vCPUs (AMD EPYC, Intel Xeon).", "rev-vdW-DF2 points that settle a saddle, and its search for lower states, in the DFT code, 7 runs (81 atoms): 97 to 729 s each on 16 vCPUs (Intel Xeon).", "rev-vdW-DF2 single points that steer the search in the DFT code, 8 runs (81 atoms): 89 to 224 s each on 16 vCPUs (AMD EPYC, AMD EPYC 9755, Intel Xeon).", "search for sites and paths on the learned potential PET-OMat-S v1.0.0, corrected to the DFT points so far (81 atoms): 522 s on 16 vCPUs (Intel Xeon).", "PBEsol relaxation of a clean slab, 2 runs (80 atoms): 17 to 48 s each on 16 vCPUs (AMD EPYC).", "PBEsol single point of a clean slab, with the search for lower states, in the DFT code (80 atoms): 51 s on 16 vCPUs (AMD EPYC).", "PBEsol states of a free atom in the DFT code (1 atoms): 69 s on 8 vCPUs (AMD EPYC).", "PBEsol points that settle a minimum, and its search for lower states, in the DFT code, 2 runs (81 atoms): 162 to 453 s each on 16 vCPUs (Intel Xeon).", "PBEsol points that settle a saddle, and its search for lower states, in the DFT code (81 atoms): 426 s on 16 vCPUs (Intel Xeon).", "HSE06+D3(BJ) single point of a clean slab, with the search for lower states, in the DFT code (80 atoms): 27 s on one H200.", "HSE06+D3(BJ) states of a free atom in the DFT code (1 atoms): 41 s on 8 vCPUs (AMD EPYC).", "HSE06+D3(BJ) single point of a clean slab, for its band edges, in the DFT code (80 atoms): 8 s on one H200.", "HSE06+D3(BJ) single points, with the search for lower states, in the DFT code (81 atoms): 69 s on one H100."]}